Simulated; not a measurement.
{"formula": "CaMgB6O8(OH)6·3H2O", "space_group": "P2/c", "property": "band gap", "method": {"name": "HSE06, without phonons or spin–orbit coupling, but for the values that name the coupling", "program": "dft"}, "notes": ["Coordinates of k are in the reciprocal axes of the conventional cell."], "structure": {"cell": {"a": 11.73, "b": 6.665, "c": 8.218, "beta": 102.67}, "sites": [["Ca", "2e", 0, 0.0243, 0.25], ["Mg", "2b", 0.5, 0.5, 0], ["H", "4g", 0.0593, 0.334, 0.0107], ["H", "4g", 0.1551, 0.5074, 0.2217], ["H", "4g", 0.2818, 0.4734, 0.5278], ["H", "4g", 0.4003, 0.1277, 0.9499], ["H", "4g", 0.4307, 0.287, 0.2399], ["H", "4g", 0.4775, 0.1465, 0.5985], ["B", "4g", 0.1157, 0.2615, 0.5505], ["B", "4g", 0.2684, 0.0043, 0.656], ["B", "4g", 0.2758, 0.2135, 0.4074], ["O", "2f", 0.5, 0.3767, 0.25], ["O", "4g", 0.0097, 0.2166, 0.973], ["O", "4g", 0.1458, 0.4684, 0.6037], ["O", "4g", 0.1514, 0.2292, 0.3931], ["O", "4g", 0.1741, 0.1126, 0.6784], ["O", "4g", 0.3095, 0.1592, 0.2524], ["O", "4g", 0.3253, 0.0528, 0.5321], ["O", "4g", 0.3321, 0.4085, 0.4631], ["O", "4g", 0.451, 0.2201, 0.9043]], "relaxed_in": "r²SCAN", "starting_structure": "a calculated one from the Materials Project"}, "values": {"band_gap_eV": 7.35, "gap_type": "indirect, but nearly direct", "valence_top_at": "zone-boundary point k = (0.5, 0, 0)", "conduction_bottom_at": "Γ", "least_direct_gap_eV": 7.38, "least_direct_gap_at": "Γ", "band_gap_with_spin_orbit_eV": 7.35}, "ground_state": {"method": "r²SCAN", "program": "dft", "energy_above_hull_meV_per_atom": 0, "band_gap_eV": 6.11, "magnetic_order": "none"}, "notes_on_the_results": {"notes": ["At their nearest, the two edges' k-points lie 0.27 Å⁻¹ apart.", "Spin–orbit coupling doesn't change the gap in r²SCAN on this structure, and so is taken not to change HSE06's."], "on_the_method": {"known_error": "In our tests on 19 crystals other than halides to which it gave over 6 eV, HSE06 missed the measured gap, mostly an edge of absorption, by 0.65 eV on average, and was usually too narrow."}}, "run_times": {"this_property": ["HSE06 single point with band energies (74 atoms, 12 k-points, bands at 6 k-points): 37 s on 16 vCPUs (AMD EPYC).", "r²SCAN+SOC single point with band energies (74 atoms, 18 k-points, with a search for the band edges over many further k-points): 42 s on 16 vCPUs (AMD EPYC).", "Together these used 21 vCPU-minutes.", "Of these, the runs added for a study of the band edges with spin–orbit coupling (methods run: r²SCAN+SOC) used 11 vCPU-minutes.", "A calculation may also rest on runs that weren't added for it."]}}